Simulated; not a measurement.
{"formula": "Rb2MgPu3O12", "space_group": "R-3m", "property": "magnetic ground state among collinear orders", "method": {"name": "r²SCAN", "program": "dft", "known_error": "On compounds of Ce, Yb and the actinides in our tests, it told rightly whether a magnet has a net moment or is an antiferromagnet in 29 of 41, and gave moments to 30 of 43 that have no magnetic order."}, "notes": ["The moments are spins alone, and a site's is that within a sphere whose radius is about 0.4 of its atom's shortest bond.", "A label such as O1 counts that element's sites, in the structure's order.", "The values with spin–orbit coupling rest on a further run, with no atom moved and the spins started along c. All the others leave it out. A small change in an actinide's spin doesn't show that the coupling matters little.", "A partly filled 5f shell has several states in r²SCAN, and a calculation can end in one that is up to 0.1 eV per atom above the lowest, with another gap and another ranking of the magnetic orders.", "The moments on plutonium are the spins alone, without the orbital moment, which opposes the spin and is usually as large or larger. The real moments on plutonium, and their order, may be quite different, or they may vanish.", "r²SCAN puts the filled 5f levels of plutonium too high and the empty ones too low, so the real gap may be much wider than r²SCAN's, as it was by 1.5 to 2 eV in our tests of three dioxides.", "With spin–orbit coupling a gap in r²SCAN is usually too narrow, so it needn't be nearer the real one than the gap without."], "caution": "Some of these results are doubtful; see the notes after them.", "values": {"magnetic_order": "antiferromagnetic", "kind_of_order_is_decided_in_this_method": false, "net_moment_μB_per_formula_unit": 0.0, "site_moments_μB": {"Pu": [1.72, -1.72, 1.05, -1.05], "O1": [0.09, -0.09, 0.04, -0.04], "O2": [0.08, -0.08, 0.0]}, "with_spin_orbit": {"sizes_of_spin_moments_μB": {"Pu": {"from": 0.98, "to": 1.59}}}, "without_it_on_the_same_k_points": {"sizes_of_spin_moments_μB": {"Pu": {"from": 1.05, "to": 1.72}}}, "list_of_orders_from_another_structure_or_filling": [{"order": "spins opposed in none of the Pu–Pu pairs at 3.90 Å, all at 6.19 Å and none at 6.76 Å", "energy_meV_per_magnetic_atom": -0.9}, {"order": "parallel spins", "energy_meV_per_magnetic_atom": 0}, {"order": "spins opposed in 2/3 of the Pu–Pu pairs at 3.90 Å, 2/3 at 6.19 Å and 2/3 at 6.76 Å", "energy_meV_per_magnetic_atom": 4.6}, {"order": "spins opposed in 2/3 of the Pu–Pu pairs at 3.90 Å, 1/3 at 6.19 Å and 2/3 at 6.76 Å", "energy_meV_per_magnetic_atom": 4.6}, {"order": "the ground state's order (spins opposed in 2/3 of the Pu–Pu pairs at 3.90 Å, 1/3 at 6.19 Å and 1/3 at 6.76 Å)", "energy_meV_per_magnetic_atom": 25}]}, "structure": {"cell": {"a": 7.814, "c": 17.301}, "sites": [["Rb", "6c", 0, 0, 0.3744], ["Mg", "3a", 0, 0, 0], ["Pu", "9d", 0.5, 0, 0.5], ["O", "18h", 0.1271, 0.8729, 0.9351], ["O", "18h", 0.13, 0.87, 0.1943]], "relaxed_in": "r²SCAN", "starting_structure": "a calculated one from the Alexandria database"}, "ground_state": {"method": "r²SCAN", "program": "dft", "energy_above_hull_meV_per_atom": 40}, "notes_on_the_results": {"notes": ["The lowest orders lie so close that the rougher and the final runs rank them differently, so the kind of order isn't decided.", "By their coarse meshes of k-points, the list's energies can be several meV off.", "The runs in the list of orders had another structure, spin state or filling of the orbitals than the ground state, so their energies don't measure the coupling of its spins.", "Spins are opposed in 2/3 of the Pu–Pu pairs at 3.91 Å. The spins form (110) layers 2.0 Å apart, two up and two down.", "This is the lowest state found from eight collinear starts. The list's distances and energies, per Pu, are from rougher runs with fewer k-points, on the structure to which parallel spins first relaxed. With the two compared states relaxed and with the full k-points, this state lies 1.5 meV per Pu below parallel spins. The order that is lowest in the list has no final run to set against this one, so the pattern of the opposed spins is in doubt. The list leaves out further states, from +14.8 up. In the list, the state at 0 is a metal.", "Parallel spins gain 40 meV per Pu by a distortion that changes the crystal's symmetry, to which an opposed order led, and the comparison allows for that. Much of that gain may come from another filling of the f orbitals, and not from the atoms' moves.", "In its magnetic order, a distortion strains the crystal by up to 1.2% and shifts atoms by up to 0.08 Å, which is averaged out in the structure that is given. Before that averaging, 2/3 of Pu has 6 O (2 at 1.85, 2 at 2.03 and 2 at 2.11 Å) and 1/3 has 6 O (2 at 1.82 and 4 at 2.19 Å).", "The ground state's band edges weren't searched for again with spin–orbit coupling, so its gap with that may be too wide."]}}